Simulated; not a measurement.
{"formula": "MnAlTeO6", "space_group": "C2/c", "property": "orbital make-up of the electronic states", "method": {"name": "r²SCAN+U (U = 1.7 eV on Mn), with Löwdin's projections of the states", "program": "our DFT code", "known_error": "In our tests on eleven compounds of Cr to Ni, VASP's U, which acts on other orbitals than our DFT code's, gave the d states 1 to 9 points more of the valence edge, in one made the lowest empty state another band's, and moved the d states' centre up by up to 0.4 eV and the anion's p down by up to 0.6 in the five where those were compared, while another choice of orbitals often changes a share by 10 to 60% of itself."}, "notes": ["Our DFT code projects the states on free atoms' orbitals, made orthogonal by Löwdin's method, and our own script averages over energy, so counts and shares are approximate.", "A shell's centre is the mean energy of the middle 80% of its filled states, over all its element's atoms, and its marks are the means around their 10% and 90% points. Its count includes its share of the bonds, so a formally empty shell has one too.", "What a shell has below the lowest energy that is counted, as in the 2s bands of N, O and F, is left out, so its count can be short.", "Energies are from the valence-band top, and states are counted down to −12 eV, or −17 for Te 5s. A shell may have gaps between its marks, so its centre is a mean and needn't be a level. Weight in a distant band can pull a mark far out, and the centre too.", "The U lowers the filled states of the shell that it acts on and raises the empty ones, so these figures depend on its size.", "The shares of the highest filled and the lowest empty state are means over any states that are degenerate with them. Those within 0.3 eV can differ, since a flatter band nearby can outweigh that state.", "The rest of the states lies in shells that aren't named, such as most elements' outer s, or in no orbital, as between the atoms. Most metals' empty p shells aren't projected on, so their neighbours' counts and shares take in part of that weight.", "These states are calculated without spin–orbit coupling, which would split Te 5p.", "The remaining notes are on the crystal's structure and ground state.", "In our tests on oxides, the gap in r²SCAN with a U missed measured ones by 0.5 eV on average, and was about as often too wide as too narrow.", "r²SCAN+U can choose the wrong magnetic order, or give one to a crystal that really has none.", "With a U, an order of the d orbitals can distort a crystal far more than it really does."], "caution": "The crystal's structure or ground state is in some doubt; see the notes after the results.", "values": {"filled_shells": {"Mn 3d": {"electrons_per_atom": 4.8, "centre_eV": -3.63, "lower_mark_eV": -5.7, "upper_mark_eV": -1.1}, "Al 3p": {"electrons_per_atom": 0.6, "centre_eV": -4.44, "lower_mark_eV": -6.5, "upper_mark_eV": -2.4}, "Te 5s": {"electrons_per_atom": 0.7, "centre_eV": -9.96, "lower_mark_eV": -10.2, "upper_mark_eV": -8.2}, "Te 5p": {"electrons_per_atom": 1.2, "centre_eV": -5.93, "lower_mark_eV": -6.9, "upper_mark_eV": -3.5}, "O 2p": {"electrons_per_atom": 5.1, "centre_eV": -3.18, "lower_mark_eV": -6.4, "upper_mark_eV": -0.9}}, "shares_within_0.3_eV_of_the_valence_band_top_percent": {"O 2p": 71, "Mn 3d": 25, "the rest": 4}, "shares_within_0.3_eV_of_the_conduction_band_bottom_percent": {"Mn 3d": 54, "O 2p": 35, "Te 5p": 1, "Te 5s": 1, "Al 3p": 1, "the rest": 8}, "shares_of_the_highest_filled_state_percent": {"O 2p": 70, "Mn 3d": 26, "the rest": 3}, "shares_of_the_lowest_empty_state_percent": {"Mn 3d": 56, "O 2p": 32, "Te 5s": 1, "Al 3p": 1, "Te 5p": 1, "the rest": 9}, "other_spins_edge_below_the_valence_band_top_eV": 0.34, "other_spins_edge_above_the_conduction_band_bottom_eV": 1.97, "top_and_bottom_have_opposite_spins": false}, "structure": {"cell": {"a": 4.894, "b": 8.628, "c": 8.784, "beta": 91}, "sites": [["Mn", "4a", 0, 0, 0], ["Al", "4e", 0, 0.3187, 0.25], ["Te", "4e", 0, 0.6523, 0.25], ["O", "8f", 0.1567, 0.4852, 0.3679], ["O", "8f", 0.1704, 0.1581, 0.3714], ["O", "8f", 0.1854, 0.1921, 0.8629]], "relaxed_in": "r²SCAN+U (U = 1.7 eV on Mn)", "starting_structure": "a calculated one from the Alexandria database"}, "ground_state": {"method": "r²SCAN+U", "program": "our DFT code", "energy_above_hull_meV_per_atom": 81, "magnetic_order": "ferromagnetic"}, "notes_on_the_results": {"notes": ["The remaining notes are on the crystal's structure and ground state.", "The crystal's relaxation began in space group P-31c with 18 atoms in the primitive cell, and didn't keep that symmetry.", "The electrons with a U may settle in several states, and this is the lowest that a search found in this cell."]}, "run_times": {"this_property": ["Our DFT code, r²SCAN+U single point with density of states (36 atoms, 96 k-points, 588-point k-mesh for the density of states, spin-polarised): 5.5 min on 16 vCPUs (AMD EPYC)."]}}